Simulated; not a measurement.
{"formula": "LiClO4", "space_group": "Pnma", "property": "orbital make-up of the electronic states", "method": {"name": "r²SCAN, with Löwdin's projections of the states", "program": "our DFT code", "known_error": "In our tests on 61 crystals, our DFT code and VASP agreed within 0.05 eV on a centre and 1 point on a share nine times in ten, but another choice of orbitals often changes a share by 10 to 60% of itself, and typically moves a centre by 0.1 eV, or by 0.3 for an early metal's d and 0.7 for a metal's p."}, "notes": ["Our DFT code projects the states on free atoms' orbitals, made orthogonal by Löwdin's method, and our own script averages over energy, so counts and shares are approximate.", "A shell's centre is the mean energy of the middle 80% of its filled states, over all its element's atoms, and its marks are the means around their 10% and 90% points. Its count includes its share of the bonds, so a formally empty shell has one too.", "What a shell has below the lowest energy that is counted, as in the 2s bands of N, O and F, is left out, so its count can be short.", "Energies are from the valence-band top, and states are counted down to −12 eV. A shell may have gaps between its marks, so its centre is a mean and needn't be a level. Weight in a distant band can pull a mark far out, and the centre too.", "The shares of the highest filled and the lowest empty state are means over any states that are degenerate with them. Those within 0.3 eV can differ, since a flatter band nearby can outweigh that state.", "The remaining notes are on the crystal's structure and ground state.", "The gap in r²SCAN is typically 20 to 30% too narrow, by our tests."], "caution": "Some of these results are doubtful; see the notes after them.", "structure": {"cell": {"a": 8.653, "b": 6.776, "c": 4.826}, "sites": [["Li", "4a", 0, 0, 0], ["Cl", "4c", 0.1823, 0.25, 0.4642], ["O", "4c", 0.1301, 0.25, 0.7487], ["O", "4c", 0.3508, 0.25, 0.4545], ["O", "8d", 0.128, 0.0746, 0.3274]], "relaxed_in": "r²SCAN", "starting_structure": "a measured one from the Crystallography Open Database"}, "values": {"filled_shells": {"Cl 3p": {"electrons_per_atom": 1.4, "centre_eV": -7.41, "lower_mark_eV": -7.7, "upper_mark_eV": -5.5}, "O 2p": {"electrons_per_atom": 4.7, "centre_eV": -2.83, "lower_mark_eV": -7.6, "upper_mark_eV": -0.3}}, "shares_within_0.3_eV_of_the_valence_band_top_percent": {"O 2p": 99, "the rest": 1}, "shares_within_0.3_eV_of_the_conduction_band_bottom_percent": {"O 2p": 25, "Cl 3p": 2, "the rest": 73}, "shares_of_the_highest_filled_state_percent": {"O 2p": 100}, "shares_of_the_lowest_empty_state_percent": {"O 2p": 20, "Cl 3p": 1, "the rest": 79}}, "ground_state": {"method": "r²SCAN", "program": "our DFT code", "energy_above_hull_meV_per_atom": 64, "magnetic_order": "none"}, "notes_on_the_results": {"notes": ["The rest of the states lies in shells that aren't named, such as most elements' outer s, or in no orbital, as between the atoms. At the conduction-band bottom it is so large that the named shells are a poor description. Most metals' empty p shells aren't projected on, so their neighbours' counts and shares take in part of that weight.", "The remaining notes are on the crystal's structure and ground state.", "Learned potentials relaxed some other structures of this formula and put them higher, and DFT didn't calculate them, so one may still be lower."]}, "run_times": {"this_property": ["Our DFT code, r²SCAN single point with density of states (24 atoms, 60 k-points, 672-point k-mesh for the density of states): 22 s on 16 vCPUs (AMD EPYC)."]}}